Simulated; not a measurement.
{"formula": "C18H16Cl2N4O2S2", "space_group": "P-1", "property": "band gap under pressure", "method": {"name": "r²SCAN+rVV10, from cells of slightly less and more volume with the shape and atoms relaxed, at 0 K", "program": "dft", "known_error": "In our tests of r²SCAN on nine mostly stiff crystals without moments, the gap's dE/d ln V was on average 1.0 eV from the measured one and its dE/dP 7 meV per GPa, though a soft crystal's error per GPa can be many times that."}, "notes": ["Its molecules, chains or layers are only weakly bound to one another, so the modulus, and any slope per GPa, is rough.", "The remaining notes are on the crystal's structure and ground state.", "In a crystal of molecules, the gap in r²SCAN+rVV10 was typically 35 to 45% narrower than by G₀W₀ in our tests."], "caution": "Some of these results are doubtful; see the notes after them.", "values": {"gap_slope_with_pressure_meV_per_GPa": -77.2, "gap_slope_with_log_volume_eV": 0.94, "least_direct_gap_slope_with_log_volume_eV": 0.84, "hydrostatic_bulk_modulus_GPa": 12.2}, "structure": {"cell": {"a": 5.954, "b": 8.637, "c": 8.967, "alpha": 89.29, "beta": 92.21, "gamma": 94.24}, "sites": [["C", "2i", 0.0138, 0.3044, 0.1186], ["C", "2i", 0.0455, 0.9322, 0.5452], ["C", "2i", 0.0515, 0.8015, 0.9924], ["C", "2i", 0.0565, 0.4804, 0.7155], ["C", "2i", 0.1414, 0.6008, 0.8239], ["C", "2i", 0.1969, 0.2955, 0.5367], ["C", "2i", 0.274, 0.811, 0.0468], ["C", "2i", 0.3645, 0.6133, 0.8791], ["C", "2i", 0.4303, 0.7176, 0.9915], ["H", "2i", 0.033, 0.0767, 0.3468], ["H", "2i", 0.0678, 0.1243, 0.9628], ["H", "2i", 0.1269, 0.7429, 0.4095], ["H", "2i", 0.1851, 0.3132, 0.1646], ["H", "2i", 0.2277, 0.9517, 0.562], ["H", "2i", 0.3655, 0.4916, 0.6173], ["H", "2i", 0.3991, 0.2749, 0.9619], ["H", "2i", 0.4873, 0.5391, 0.8383], ["O", "2i", 0.1421, 0.5696, 0.2908], ["N", "2i", -0.0014, 0.2133, 0.533], ["N", "2i", 0.2173, 0.4254, 0.6268], ["S", "2i", 0.4211, 0.2519, 0.4416], ["Cl", "2i", 0.3584, 0.9412, 0.1866]], "relaxed_in": "r²SCAN+rVV10", "starting_structure": "a measured one from the Crystallography Open Database"}, "ground_state": {"method": "r²SCAN+rVV10", "program": "dft", "energy_above_hull_meV_per_atom": 242, "band_gap_eV": 2.55, "magnetic_order": "none"}, "notes_on_the_results": {"notes": ["With 2% less and more volume (steps of 0.02 in ln V), and the shape and atoms relaxed, the pressure changes by +0.27 and −0.22 GPa, which is a bulk modulus of 12.2 GPa. Each 1% of volume changes a by 0.30%, b by 0.07% and c by 0.62%, and the angles too.", "The r²SCAN+rVV10 gap changes by −18 meV when squeezed and by +20 meV when stretched, so dE/d ln V is 0.94 eV and dE/dP is −77.2 meV per GPa.", "The least direct gap changes by −17 meV when squeezed and by +17 meV when stretched, so its dE/d ln V is 0.84 eV and its dE/dP is −69.3 meV per GPa.", "A slope of under 1 eV in the volume is within the method's error, so even its sign is unsure.", "The remaining notes are on the crystal's structure and ground state.", "Its volume ends 6% smaller than in the measured structure from which it began. The calculation leaves out thermal and zero-point expansion."]}, "run_times": {"this_property": ["r²SCAN+rVV10 relaxation in a fixed cell, 11 runs (44 atoms, 90 k-points): from 14 s (1 step) to 1.8 min (7 steps) on 16 vCPUs, summing to 8.0 min.", "r²SCAN+rVV10 single point with band energies, 3 runs (44 atoms, 24 k-points): from 10 s (bands at 37 k-points) to 13 s (bands at 80 k-points) on 16 vCPUs (AMD EPYC), summing to 34 s.", "Together these used 2.3 vCPU-hours."]}}